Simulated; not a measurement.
{"formula": "La2RhZn3", "space_group": "Pmm2", "property": "relaxed structure and formation energy", "method": {"name": "r²SCAN", "program": "dft", "known_error": "On alloys and other crystals with few anions or none in our tests, it missed measured formation enthalpies by 0.05 eV per atom and volumes by 1.5% on average. Its competing phases and elements may have used any of our builds. Put on one zero, their energies agreed within 0.13 meV per atom in nine of ten, but about one magnetic run in fifty ended in another state."}, "notes": ["A learned potential took the relaxation's first steps, and DFT finished it. No distortion of lower symmetry was looked for, except any that an order of spins or orbitals brings, so the crystal may be unstable against one.", "The hull is built from a list of measured and predicted phases of these elements, in the same method. Most of those were relaxed by a learned potential and then loosely by DFT, which in a few left the potential's cell as it was.", "In our tests the cohesive energies of 22 transition metals missed by 0.4 eV per atom on average, and a compound carries its elements' errors in proportion.", "The states at the Fermi level are averaged over about 0.1 eV.", "A label such as La1 counts that element's sites, in the structure's order.", "The formation energy is relative to double hcp La, fcc Rh and hcp Zn.", "Our list of phases has no other structure of this formula, so none was compared."], "values": {"formation_energy_eV_per_atom": -0.512, "energy_above_hull_meV_per_atom": 40, "cohesive_energy_eV_per_atom": 3.46, "band_gap_eV": 0.0, "states_at_fermi_level_per_eV_per_atom": 0.73, "unenhanced_sommerfeld_coefficient_mJ_per_K2_per_mol_of_atoms": 1.71, "density_g_per_cm3": 7.09, "volume_Å3_per_atom": 22.52, "magnetic_order": "none", "dimensions_of_bonding": 3, "is_polar": true, "nearest_neighbours_Å": {"Zn–Zn": 2.53, "Rh–Zn": 2.57, "La–Rh": 2.99, "La–Zn": 3.13}, "neighbours": {"La1": "2 Rh at 2.99 Å, 10 Zn (4 at 3.17, 4 at 3.36 and 2 at 3.37 Å) and 2 La at 3.95 Å", "La2": "8 Zn (2 at 3.13, 2 at 3.28 and 4 at 3.31 Å), 4 Rh at 3.23 Å and 2 La at 3.95 Å", "Rh": "3 Zn (2 at 2.57 and 1 at 2.61 Å) and 6 La (2 at 2.99 and 4 at 3.23 Å)", "Zn1": "2 Zn at 2.56 Å, 1 Rh at 2.61 Å and 6 La (4 at 3.31 and 2 at 3.37 Å)", "Zn2": "1 Zn at 2.53 Å, 2 Rh at 2.57 Å and 6 La (2 at 3.13 and 4 at 3.17 Å)", "Zn3": "3 Zn (1 at 2.53 and 2 at 2.56 Å) and 6 La (2 at 3.28 and 4 at 3.36 Å)"}, "shortest_distances_of_other_pairs_Å": {"Rh–Rh": 3.95}, "lowest_mixture_of_other_formulas": [{"formula": "LaZn2", "space_group": "Imma", "share_of_atoms": 0.5, "formation_energy_eV_per_atom": -0.4, "structure_is_from": "the Materials Project"}, {"formula": "LaRhZn", "space_group": "Pnma", "share_of_atoms": 0.5, "formation_energy_eV_per_atom": -0.704, "structure_is_from": "the Materials Project"}], "energy_above_that_mixture_meV_per_atom": 40}, "structure": {"cell": {"a": 3.952, "b": 4.512, "c": 7.577}, "sites": [["La", "1a", 0, 0, 0], ["La", "1b", 0, 0.5, 0.4545], ["Rh", "1c", 0.5, 0, 0.2954], ["Zn", "1c", 0.5, 0, 0.6394], ["Zn", "1d", 0.5, 0.5, 0.1339], ["Zn", "1d", 0.5, 0.5, 0.7998]], "relaxed_in": "r²SCAN", "before_relaxation": {"source": "a calculated one from the Alexandria database", "space_group": "Pmm2", "cell": {"a": 3.879, "b": 4.518, "c": 7.794}, "sites": [["La", "1a", 0, 0, 0], ["La", "1b", 0, 0.5, 0.449], ["Rh", "1c", 0.5, 0, 0.3002], ["Zn", "1c", 0.5, 0, 0.6381], ["Zn", "1d", 0.5, 0.5, 0.1317], ["Zn", "1d", 0.5, 0.5, 0.8004]]}}, "notes_on_the_results": {"notes": ["No lower state came from starting with parallel or opposed spins."]}, "run_times": {"relaxation_and_ground_state": ["The learned potential PET-MAD, first guess at the structure, which DFT may not use (6 atoms): 12 s on 4 vCPUs (AMD EPYC).", "r²SCAN single point, 12 runs: from 12 s (6 atoms, 252 k-points, light settings) to 51 s (12 atoms, 140 k-points, spin-polarised, light settings) on 4 vCPUs (AMD EPYC), summing to 5.3 min.", "r²SCAN single point (12 atoms, 126 k-points, spin-polarised, light settings): 18 s on 16 vCPUs (AMD EPYC).", "r²SCAN relaxation (6 atoms, 280 k-points, 6 steps): 27 s on 4 vCPUs (AMD EPYC).", "r²SCAN single point with band energies (6 atoms, 336 k-points, bands at 258 k-points): 11 s on 16 vCPUs (AMD EPYC).", "Together these used 31 vCPU-minutes."]}}